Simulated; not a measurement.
{"formula": "Ca4Hf4O11", "space_group": "Pm", "property": "large polarons", "method": {"name": "r²SCAN, by Fröhlich's model and Feynman's solution of it, from the band masses, the Born charges and the vibrations at Γ", "program": "dft", "known_error": "In our tests on six simple semiconductors and halides, the electrons' coupling lay within 20% of the value that follows from measurements in five (listed by Devreese, arXiv:cond-mat/0004497) and was half of it in CuCl (whose measured phonon we took from memory), and holes, edges of d or f bands and compounds of Pb, Bi or Po weren't tested."}, "notes": ["Spin–orbit coupling is left out. Where an edge is made of the levels of Hf, other than s levels, it can change that carrier's mass severalfold, and the other values change with the mass.", "Masses are in electron masses, at the polar phonons' energy from each band edge, and α is the Fröhlich coupling. The model leaves out short-range forces, which can trap a carrier whatever its α.", "Here k is in the reciprocal vectors of the cell that is given."], "caution": "Some of these results are doubtful; see the notes after them.", "values": {"electron_frohlich_coupling": 2.41, "electron_polaron_binding_meV": 161, "electron_polaron_mass_m_e": 1.5, "hole_frohlich_coupling": 1.95, "hole_polaron_binding_meV": 131, "hole_polaron_mass_m_e": 0.93, "mean_longitudinal_polar_phonon_meV": 65}, "structure": {"cell": {"a": 5.575, "b": 7.962, "c": 5.728, "beta": 89.97}, "sites": [["Ca", "1a", 0, 0, 0], ["Ca", "1a", 0.4799, 0, 0.4953], ["Ca", "1b", 0.4967, 0.5, 0.5778], ["Ca", "1b", 0.9656, 0.5, 0.0968], ["Hf", "2c", 0.4896, 0.2503, 0.0442], ["Hf", "2c", 0.989, 0.2503, 0.547], ["O", "1a", 0.5932, 0, 0.0866], ["O", "1a", 0.8892, 0, 0.5868], ["O", "1b", 0.0859, 0.5, 0.5077], ["O", "2c", 0.1902, 0.1968, 0.2475], ["O", "2c", 0.293, 0.1988, 0.7482], ["O", "2c", 0.69, 0.2998, 0.344], ["O", "2c", 0.789, 0.3025, 0.8454]], "relaxed_in": "r²SCAN", "starting_structure": "a calculated one from the Open Quantum Materials Database"}, "ground_state": {"method": "r²SCAN", "program": "dft", "energy_above_hull_meV_per_atom": 68, "magnetic_order": "none"}, "notes_on_the_results": {"notes": ["ε∞ is 5.19 and ε₀ is 33.9, and 1/ε∞ − 1/ε₀, as a mean over directions, is 0.163. The longitudinal polar modes that screen most lie between 34 and 86 meV.", "Electrons, at the zone-boundary point k = (0.5, 0.5, 0.5): the conductivity mass is 0.80, and α uses ⟨√m⟩² = 0.98. Summed over the polar modes, α is 2.41, and with a mean phonon of 65 meV the length √(ħ/2mω) is 7.7 Å. The polaron is bound by 161 meV, and its mass is 1.5. With the band's anisotropy, the coupling is taken to add to the polaron's mass as α = 3.05 would in a round band. By direction and band, the masses run from about 0.35 to 2.5 or more, so one mass stands for them only roughly.", "Holes, at the zone-boundary point k = (0.5, 0.5, 0.5): the conductivity mass is 0.62, and α uses ⟨√m⟩² = 0.65. Summed over the polar modes, α is 1.95, and with a mean phonon of 65 meV the length √(ħ/2mω) is 9.4 Å. The polaron is bound by 131 meV, and its mass is 0.93.", "With so narrow a calculated gap, ε∞ and a light band's mass can be far off, and the polarons' values with them.", "The remaining notes are on the crystal's structure and ground state.", "At its size, the gap in r²SCAN is typically 20 to 40% too narrow, by our tests, and can be under half the real one."]}, "run_times": {"this_property": ["r²SCAN DFPT Γ-point phonons, permittivity and Born charges with their ground state (19 atoms, 96 k-points, further k-points of its own for the field's response): 16 s on one H100 GPU.", "r²SCAN single point with band energies (19 atoms, 96 k-points, bands at 105 k-points): 30 s on 16 vCPUs (AMD EPYC).", "Together these used 8.0 vCPU-minutes and 16 s of an H100."]}}